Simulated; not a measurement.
{"material": "monolayer PtSe₂ on Ca₂N", "family": "contacts to monolayer semiconductors", "design": {"channel": "PtSe2", "contact": "Ca2N", "face": null}, "system": "monolayer PtSe₂ on Ca₂N", "channel": "PtSe₂", "contact": "Ca₂N", "contact_structure": "rhombohedral", "contact_face": "(0001)", "method": "One unstrained sheet on a slab of the contact, relaxed in r²SCAN+rVV10 by our DFT code, with 0.1 eV of Gaussian smearing, from a structure that the learned potential PET-MAD had chosen and relaxed. The free sheet's HSE06 band edges, with spin–orbit shifts from r²SCAN in VASP, are placed by the electrostatic potential at the sheet's innermost atoms. The values are the cells' weighted mean.", "check_against_measurements": {"summary": "Against published spectra of 18 monolayers on clean conductors (such as those of Bruix et al.), hole barriers were 0.20 eV off (root mean square, and 0.64 at worst), and the change from one channel to another 0.13 eV off, while three monolayer transistors' electron barriers (Xing et al. and Liu et al.) were 0.16 to 0.63 eV under the calculated ones. The change from one contact to another is much less sure: in those spectra it was 0.23 eV off, no better than predicting no change (0.20), and in devices, mostly of thicker flakes that were calculated as one sheet, it was 0.34 eV off against 0.42, a gain that rests on one laboratory's series, with only 5 of 14 large calculated changes measured at half their size or more. One more measured contact gave no result, as its relaxation didn't settle. A later comparison, with one spectrum each of MoSSe, WSSe, PtTe₂, phosphorene, arsenene and PbI₂ (such as that of Sakano et al.), was worse: their hole barriers were 0.38 eV off (0.73 for phosphorene), and a change of channel 0.41 eV, against 0.73 for predicting none. Beyond those, only the dichalcogenides of Mo and W, PtSe₂, InSe and GaSe were compared. The other properties, the metallic compounds and most of the other contacts weren't.", "properties": {"electron barrier": {"bar": "missed, with an error of 0.23 eV in a change of contact in spectra, against 0.20 for predicting no change, though it met the bar in devices and, over all the spectra, for a change of channel", "least_change_taken_as_resolved": "0.45 eV"}, "hole barrier": {"bar": "missed, with an error of 0.23 eV in a change of contact in spectra, against 0.20 for predicting no change, though it met the bar in devices and, over all the spectra, for a change of channel", "least_change_taken_as_resolved": "0.45 eV"}}, "failed": {"a barrier's change between two contacts, against spectra": "an error in a change of 0.23 eV, against a bar of 0.40 and 0.20 for predicting no change, though it beat that against devices"}}, "limits": "This is an ideal, clean and static contact to an undoped sheet, unlike a metal that is evaporated straight onto one. The free sheet's edges are moved rigidly, which leaves out the contact's screening of the gap and the mixing of their states. Barriers read from transistors can be far lower. Only pure Fe, Co and Ni have spin, and no charge density wave is looked for, though a contact's free top layer can relax into one. The sheet can shift one thin slab's work function by up to about 0.3 eV.", "caution": "Some of these results are doubtful; see the notes after them.", "definitions": "The electron barrier is the sheet's conduction edge less the Fermi level, and the hole barrier the Fermi level less its valence edge. The spacing is between the two facing planes of atoms. The work of separation parts the two without letting either relax.", "free_sheet": {"structure": "1T", "lattice_A": [3.684, 3.684], "ionisation_energy_eV": 5.874, "electron_affinity_eV": 4.133}, "values": {"electron_barrier_eV": 0.83, "hole_barrier_eV": 0.911, "work_function_of_slab_underside_eV": 3.592, "vacuum_level_change_on_adding_sheet_eV": 1.149, "rigid_work_of_separation_J_per_m2": 2.08, "spacing_between_outer_planes_A": 2.442}, "cells": [{"contact_thickness": "2 layers", "contact_strains": [0.0291, 0.0291], "area_A2": 11.76, "weight": 0.28, "values": {"electron_barrier_eV": 0.684, "hole_barrier_eV": 1.058, "work_function_of_slab_underside_eV": 3.498, "vacuum_level_change_on_adding_sheet_eV": 1.179, "rigid_work_of_separation_J_per_m2": 1.919, "spacing_between_outer_planes_A": 2.245}, "largest_force_eV_per_A": 0.03, "structure_from_learned_potential": {"cell_A": [[3.684, 0.0, 0.0], [-1.842, 3.191, 0.0], [0.0, 0.0, 27.641]], "symbols": ["Pt", "Se", "Se", "Ca", "N", "Ca", "Ca", "N", "Ca"], "positions_A": [[1.849, 3.176, 19.292], [1.848, 5.303, 20.641], [3.688, 4.242, 17.92], [0.004, -0.011, 15.675], [0.0, 2.117, 14.423], [1.844, 1.052, 13.229], [0.0, 2.127, 9.455], [1.842, 1.064, 8.161], [0.0, 0.0, 7.0]]}, "structure_after_dft": {"cell_A": [[3.684, 0.0, 0.0], [-1.842, 3.191, 0.0], [0.0, 0.0, 27.641]], "symbols": ["Pt", "Se", "Se", "Ca", "N", "Ca", "Ca", "N", "Ca"], "positions_A": [[1.846, 3.181, 19.318], [1.846, 5.308, 20.658], [3.689, 4.244, 17.929], [0.003, -0.012, 15.684], [0.003, 2.115, 14.428], [1.845, 1.052, 13.246], [0.0, 2.127, 9.454], [1.842, 1.064, 8.138], [0.0, 0.0, 7.002]]}}, {"contact_thickness": "2 layers", "contact_strains": [-0.0113, -0.0113], "area_A2": 141.08, "weight": 0.72, "values": {"electron_barrier_eV": 0.887, "hole_barrier_eV": 0.855, "work_function_of_slab_underside_eV": 3.629, "vacuum_level_change_on_adding_sheet_eV": 1.137, "rigid_work_of_separation_J_per_m2": 2.143, "spacing_between_outer_planes_A": 2.518}, "largest_force_eV_per_A": 0.006, "structure_from_learned_potential": {"cell_A": [[0.0, 12.763, 0.0], [-11.053, -6.382, 0.0], [0.0, 0.0, 28.166]], "symbols": ["Pt", "Se", "Se", "Pt", "Se", "Se", "Pt", "Se", "Se", "Pt", "Se", "Se", "Pt", "Se", "Se", "Pt", "Se", "Se", "Pt", "Se", "Se", "Pt", "Se", "Se", "Pt", "Se", "Se", "Pt", "Se", "Se", "Pt", "Se", "Se", "Pt", "Se", "Se", "Ca", "Ca", "Ca", "Ca", "Ca", "Ca", "Ca", "Ca", "Ca", "Ca", "Ca", "Ca", "Ca", "N", "N", "N", "N", "N", "N", "N", "N", "N", "N", "N", "N", "N", "Ca", "Ca", "Ca", "Ca", "Ca", "Ca", "Ca", "Ca", "Ca", "Ca", "Ca", "Ca", "Ca", "Ca", "Ca", "Ca", "Ca", "Ca", "Ca", "Ca", "Ca", "Ca", "Ca", "Ca", "Ca", "Ca", "N", "N", "N", "N", "N", "N", "N", "N", "N", "N", "N", "N", "N", "Ca", "Ca", "Ca", "Ca", "Ca", "Ca", "Ca", "Ca", "Ca", "Ca", "Ca", "Ca", "Ca"], "positions_A": [[-19.322, 1.312, 19.692], [-19.285, 3.436, 21.006], [-17.505, 2.422, 18.264], [-15.649, 1.297, 19.673], [-15.598, 3.402, 21.016], [-13.783, 2.236, 18.267], [-17.396, 4.503, 19.681], [-17.365, 6.596, 21.078], [-15.505, 5.566, 18.278], [-19.246, 7.668, 19.802], [-19.293, 9.797, 21.166], [-17.438, 8.794, 18.477], [-13.754, 4.418, 19.676], [-13.731, 6.596, 20.998], [-11.909, 5.424, 18.333], [-15.566, 7.687, 19.695], [-15.565, 9.827, 21.045], [-13.764, 8.765, 18.252], [-17.479, 10.897, 19.786], [-17.482, 13.053, 21.066], [-15.723, 11.958, 18.326], [-10.104, 4.435, 19.791], [-10.132, 6.626, 21.046], [-8.316, 5.533, 18.464], [-11.93, 7.643, 19.618], [-11.92, 9.783, 20.952], [-10.104, 8.724, 18.256], [-13.778, 10.871, 19.624], [-13.788, 12.952, 21.004], [-11.888, 11.886, 18.271], [-10.046, 10.854, 19.636], [-10.072, 12.922, 21.064], [-8.139, 11.997, 18.356], [-11.924, 13.992, 19.704], [-11.968, 16.105, 21.073], [-10.04, 15.058, 18.486], [0.103, -0.018, 15.776], [-0.812, 3.366, 15.831], [-3.385, 0.877, 15.814], [-5.981, -1.587, 15.9], [-8.429, -4.02, 15.826], [-1.668, 6.851, 15.813], [-4.176, 4.266, 15.79], [-6.809, 1.834, 15.711], [-9.395, -0.55, 15.771], [-2.501, 10.316, 15.891], [-4.995, 7.747, 15.914], [-7.531, 5.296, 15.726], [-10.168, 2.938, 15.702], [-2.785, 2.847, 14.527], [-3.626, 6.292, 14.586], [-6.172, 3.808, 14.514], [-8.785, 1.4, 14.503], [-0.269, 5.335, 14.526], [-4.494, 9.745, 14.657], [-7.002, 7.273, 14.576], [-9.56, 4.866, 14.507], [-1.1, 8.809, 14.558], [-5.373, 0.382, 14.562], [-7.924, -2.048, 14.583], [-10.429, -4.479, 14.529], [-1.932, -0.541, 14.57], [-1.371, 1.406, 13.292], [-2.225, 4.833, 13.296], [-4.762, 2.34, 13.268], [-7.347, -0.123, 13.288], [-9.886, -2.532, 13.295], [-3.091, 8.302, 13.362], [-5.574, 5.822, 13.302], [-8.169, 3.365, 13.224], [-10.771, 0.921, 13.258], [-3.945, -1.08, 13.357], [-6.449, -3.518, 13.369], [-8.99, 6.828, 13.27], [-0.549, 10.77, 13.281], [-9.636, 4.909, 9.525], [-10.486, -4.418, 9.525], [-1.984, -0.491, 9.525], [-4.535, 9.818, 9.525], [-7.086, 7.363, 9.525], [-0.283, 5.4, 9.525], [-2.834, 2.945, 9.525], [-5.385, 0.491, 9.525], [-7.936, -1.964, 9.525], [-1.134, 8.836, 9.525], [-3.684, 6.382, 9.525], [-6.235, 3.927, 9.525], [-8.786, 1.473, 9.525], [-1.417, 1.473, 8.221], [-2.267, 4.909, 8.221], [-4.818, 2.454, 8.221], [-7.369, 0.0, 8.221], [-9.92, -2.454, 8.221], [-3.118, 8.345, 8.221], [-5.668, 5.891, 8.221], [-8.219, 3.436, 8.221], [-10.77, 0.982, 8.221], [-3.968, -0.982, 8.221], [-6.519, -3.436, 8.221], [-9.069, 6.872, 8.221], [-0.567, 10.8, 8.221], [0.0, 0.0, 7.0], [-0.85, 3.436, 7.0], [-3.401, 0.982, 7.0], [-5.952, -1.473, 7.0], [-8.503, -3.927, 7.0], [-1.7, 6.872, 7.0], [-4.251, 4.418, 7.0], [-6.802, 1.964, 7.0], [-9.353, -0.491, 7.0], [-2.551, 10.309, 7.0], [-5.102, 7.854, 7.0], [-7.652, 5.4, 7.0], [-10.203, 2.945, 7.0]]}, "structure_after_dft": {"cell_A": [[0.0, 12.763, 0.0], [-11.053, -6.382, 0.0], [0.0, 0.0, 28.166]], "symbols": ["Pt", "Se", "Se", "Pt", "Se", "Se", "Pt", "Se", "Se", "Pt", "Se", "Se", "Pt", "Se", "Se", "Pt", "Se", "Se", "Pt", "Se", "Se", "Pt", "Se", "Se", "Pt", "Se", "Se", "Pt", "Se", "Se", "Pt", "Se", "Se", "Pt", "Se", "Se", "Ca", "Ca", "Ca", "Ca", "Ca", "Ca", "Ca", "Ca", "Ca", "Ca", "Ca", "Ca", "Ca", "N", "N", "N", "N", "N", "N", "N", "N", "N", "N", "N", "N", "N", "Ca", "Ca", "Ca", "Ca", "Ca", "Ca", "Ca", "Ca", "Ca", "Ca", "Ca", "Ca", "Ca", "Ca", "Ca", "Ca", "Ca", "Ca", "Ca", "Ca", "Ca", "Ca", "Ca", "Ca", "Ca", "Ca", "N", "N", "N", "N", "N", "N", "N", "N", "N", "N", "N", "N", "N", "Ca", "Ca", "Ca", "Ca", "Ca", "Ca", "Ca", "Ca", "Ca", "Ca", "Ca", "Ca", "Ca"], "positions_A": [[-19.64, 1.475, 19.763], [-19.511, 3.562, 21.03], [-17.53, 2.838, 18.044], [-15.986, 1.448, 19.505], [-15.907, 3.488, 20.948], [-14.013, 2.088, 18.044], [-17.711, 4.691, 19.707], [-17.749, 6.768, 21.141], [-15.815, 5.847, 18.45], [-19.666, 7.83, 19.876], [-19.706, 10.02, 21.145], [-17.932, 8.938, 18.468], [-14.134, 4.601, 19.763], [-14.074, 7.2, 21.235], [-12.381, 5.637, 18.381], [-15.972, 7.946, 19.782], [-16.047, 10.101, 21.029], [-14.153, 8.997, 18.376], [-17.929, 11.094, 19.71], [-17.791, 13.26, 20.95], [-16.422, 12.182, 18.043], [-10.563, 4.589, 19.788], [-10.868, 6.606, 21.239], [-8.826, 5.774, 18.456], [-12.298, 7.83, 19.655], [-11.953, 9.684, 21.236], [-10.361, 8.855, 18.377], [-14.177, 11.034, 19.759], [-14.257, 13.124, 20.946], [-12.256, 11.869, 18.449], [-10.36, 10.956, 19.781], [-10.492, 13.083, 21.141], [-8.52, 12.159, 18.464], [-12.312, 14.087, 19.708], [-12.392, 16.209, 21.033], [-10.439, 15.161, 18.469], [0.19, -0.022, 15.855], [-0.714, 3.44, 15.855], [-3.264, 0.929, 15.854], [-5.833, -1.542, 15.839], [-8.374, -3.968, 15.865], [-1.57, 6.902, 15.835], [-4.067, 4.378, 15.86], [-6.654, 1.899, 15.691], [-9.235, -0.491, 15.693], [-2.399, 10.32, 15.863], [-4.944, 7.831, 15.882], [-7.437, 5.37, 15.838], [-10.014, 2.94, 15.691], [-2.67, 2.906, 14.595], [-3.519, 6.348, 14.572], [-6.059, 3.876, 14.56], [-8.634, 1.449, 14.475], [-0.152, 5.379, 14.552], [-4.378, 9.81, 14.574], [-6.945, 7.335, 14.575], [-9.468, 4.903, 14.553], [-0.969, 8.846, 14.56], [-5.225, 0.447, 14.553], [-7.817, -1.993, 14.562], [-10.35, -4.442, 14.598], [-1.822, -0.497, 14.598], [-1.263, 1.449, 13.358], [-2.126, 4.884, 13.332], [-4.626, 2.424, 13.314], [-7.202, -0.064, 13.26], [-9.792, -2.51, 13.316], [-2.98, 8.336, 13.344], [-5.496, 5.874, 13.344], [-8.041, 3.447, 13.26], [-10.66, 0.964, 13.259], [-3.809, -1.015, 13.334], [-6.37, -3.479, 13.346], [-8.91, 6.861, 13.335], [-0.429, 10.816, 13.316], [-9.636, 4.909, 9.481], [-10.486, -4.418, 9.481], [-1.984, -0.491, 9.481], [-4.535, 9.818, 9.481], [-7.086, 7.363, 9.481], [-0.283, 5.4, 9.481], [-2.834, 2.945, 9.481], [-5.385, 0.491, 9.481], [-7.936, -1.964, 9.481], [-1.134, 8.836, 9.481], [-3.684, 6.382, 9.481], [-6.235, 3.927, 9.481], [-8.786, 1.473, 9.481], [-1.417, 1.473, 8.157], [-2.267, 4.909, 8.157], [-4.818, 2.454, 8.157], [-7.369, 0.0, 8.157], [-9.92, -2.454, 8.157], [-3.118, 8.345, 8.157], [-5.668, 5.891, 8.157], [-8.219, 3.436, 8.157], [-10.77, 0.982, 8.157], [-3.968, -0.982, 8.157], [-6.519, -3.436, 8.157], [-9.069, 6.872, 8.157], [-0.567, 10.8, 8.157], [0.0, 0.0, 6.966], [-0.85, 3.436, 6.966], [-3.401, 0.982, 6.966], [-5.952, -1.473, 6.966], [-8.503, -3.927, 6.966], [-1.7, 6.872, 6.966], [-4.251, 4.418, 6.966], [-6.802, 1.964, 6.966], [-9.353, -0.491, 6.966], [-2.551, 10.309, 6.966], [-5.102, 7.854, 6.966], [-7.652, 5.4, 6.966], [-10.203, 2.945, 6.966]]}}], "notes_on_the_results": {"notes": ["in the second cell, the contact's top layer has distorted, by up to 0.13 Å, as in a charge density wave that fits this cell or by the sheet's pull, while the slab's bottom was held flat, so the barriers and the step in the vacuum level include any change that this makes in the contact", "a bond in the sheet has changed by over 10%, so the barriers only say where the free sheet's edges would lie"]}, "run_times": ["starting structure from the learned potential PET-MAD, 2 runs (9 to 114 atoms): 21 to 72 s each on 16 vCPUs (AMD EPYC).", "r²SCAN+rVV10 relaxation in our DFT code (9 atoms): 16 s on 16 vCPUs (AMD EPYC).", "r²SCAN+rVV10 single point in our DFT code (9 atoms): 66 s on 16 vCPUs (Intel Xeon).", "r²SCAN+rVV10 single points on the whole and its two parts in our DFT code (9 atoms): 51 s on 16 vCPUs (AMD EPYC).", "r²SCAN+rVV10 relaxation in our DFT code, 2 runs (114 atoms): 1,486 to 2,976 s each on 60 vCPUs (AMD EPYC, Intel Xeon).", "r²SCAN+rVV10 single point in our DFT code (114 atoms): 762 s on 60 vCPUs (AMD EPYC).", "r²SCAN+rVV10 single points on the whole and its two parts in our DFT code (114 atoms): 562 s on 60 vCPUs (Intel Xeon)."]}